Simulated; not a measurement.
{"property": "capture of carriers at a defect's level", "host": "zinc-blende CdTe", "formula": "CdTe", "space_group": "F-43m", "defect": "Nb on a site of Cd", "symbol": "Nb_Cd", "level": "(+2/+1)", "series": ["Capture at the levels of Nb_Cd in zinc-blende CdTe", "Capture at the (+2/+1) level of Nb_Cd in zinc-blende CdTe, alone and with a neighbouring defect", "Capture at the (+2/+1) level of defects on a site of Cd in zinc-blende CdTe", "Capture at the (+2/+1) level of Nb on a cation's site, in several hosts"], "method": "Every value is calculated by DFT, and not measured, in our plane-wave PAW DFT code. Each is under its method's name: the screened hybrid HSE06; DD-r²SCAN, which is r²SCAN with a share of 1/ε∞ = 0.133 of unscreened exact exchange; the middle-range hybrid HISS; or plain r²SCAN, whose gap is too narrow. The cell has 216 sites, on r²SCAN's lattice, with one mean-value k-point and smooth cutoffs centred on 330 eV (HSE06 and HISS) and 540 eV (DD-r²SCAN and r²SCAN). The defect's runs and the band edges take large frozen cores for Cd and Te. Each charge's start came from a search of many sites, shapes and spins in r²SCAN and HSE06. HSE06 relaxed those starts. To find two states that a downhill path joins, one charge's structure is then given the other charge and relaxed. Each method relaxed both states at those spins, and followed each along the line through the minima, with closed shells kept unpolarised. Lower electronic states were searched for at both minima's structures, and not at the other points. The points take a looser SCF tolerance than the default, which moved a test's energy by under 0.2 meV. Where the carrier leaves its orbital on the defect, the difference of the two curves is extended as a straight line. Levels have Kumagai and Oba's correction (Phys. Rev. B 89, 195205), and count from that method's own band edges. The ions beyond the cell are added, as a second vibration that a point charge displaces, to the relaxation energies, Huang–Rhys factors, light, barriers and cross-sections. Cross-sections follow Alkauskas, Yan and Van de Walle (Phys. Rev. B 90, 075202), on each method's anharmonic curves. All take HSE06's electron–phonon coupling with the bands within 26 meV of the edge, uncorrected for the cell's charge, and a point charge's Sommerfeld factor at HSE06's harmonic mean mass. That analysis is by our own code. There is no spin–orbit coupling, dispersion term, vibrational entropy or narrowing of the gap by vibrations.", "lab_check": {"result": "This kind missed most of the marks that were set before it was compared with measurements. Only its levels passed. The figures are HSE06's, mostly for Si, Ge and GaN, and no gate oxide or silicon nitride was checked.", "levels": "Passed in HSE06 and DD-r²SCAN, and missed in the other two. 55 of 57 were found, and missed by 0.13 eV on average (10% of the gap), and by up to 0.67. DD-r²SCAN's missed by 0.13, HISS's by 0.18 and r²SCAN's by 0.28. Differences within a host missed by 0.14 eV, which is 90% of their mean size, though those over 0.2 eV had the right sign in 93% of pairs. The only three in oxides (Ga₂O₃ and ZnO) were all about 0.4 eV too shallow (34 to 71% of their depth). HSE06's gaps of GaN and AlN are 8% too narrow, and the other hybrids' 5 to 16% too wide. Oxides' gaps may be further off.", "relaxation_energies": "Missed. 20 were too large by 0.17 eV on average (53% of the measured mean), as an offset and not a factor, and the other hybrids' were larger still. In GaN about 0.07 eV of that comes from how the measured ones are defined. Changes within a host were good to 28%, and those over 0.1 eV had the right sign in 96% of pairs. Ten phonon energies were 37% too low, largely as they leave out the ions beyond the cell.", "light": "Missed. All 16 energies were too low, by 0.45 eV on average (17%; DD-r²SCAN's missed by 12% and HISS's by 11%) and by up to 1.3 in ZnO, though changes over 0.2 eV within a host all had the right sign. Ten widths in GaN were within 11% on average, but their order was unreliable.", "cross_sections": "Missed badly. 30 of 44 got a value. The 16 that release under three times their relaxation energy were off by a median factor of 10, and by up to 10⁵. The other 14 were off by a median factor of about 6,000, and by up to 10¹⁰ or more, nearly all too low, as were all 7 at attractive centres.", "barriers": "Missed. The cross-sections' own had a value for only 11, which missed by 0.02 eV on average, or as much as their size. Of the 16 classical barriers on the curves, 8 were under 0.1 eV, and the rest were 0.12 to 2.3 eV. So a high barrier or a small cross-section here doesn't show that the real capture is slow."}, "known_error": "A random sample, of 69 levels of 25 defects, was repeated in HSE06 in a cell about twice as large, at one k-point. In gaps over 2 eV the levels moved by 0.3% of the gap on average, the relaxation energies by 1.5% of their mean and the barriers by 5% of theirs. In narrower gaps those were 1.3%, 7% and 27%, the last mostly in a few cases. Cross-sections typically moved under twofold, but at worst by over 10⁵ (in Ge). By the later, fuller set of those repeats, about one in nine distances between the minima, and one in seven Huang–Rhys factors, moved by 10% or more. Searching 26 crossings in all coordinates changed their barriers by about 20% of their mean, and lowered 5 by over 0.1 eV. In a small cell, VASP's HSE06 repeated 172 sums of the two relaxation energies to 0.3% of their mean in the wider gaps, and to 0.5% in the narrower. In one more it ended in another electronic state, and was 55% higher. A barrier that rests on an extended curve is rough. Searching 47 defects again, with three times the random moves, found a state that was over 0.1 eV lower at 5 of their 154 stable charges (3%), all in oxides.", "definitions": "Q is the mass-weighted distance along the straight line from the higher charge's minimum (x = 0) to the lower's (x = 1). A charge's relaxation energy is its energy at the other's structure above its own minimum. Its phonon energy is from the cell's curvature along Q about that minimum, and its Huang–Rhys factor counts the phonons in its relaxation. A barrier on the curves is the least classical energy at which the two states meet, with the carrier at its band's edge. Tunnelling or a crossing off the line can make a real activation energy far lower, and a repulsive centre's field adds to it. Marcus's is (released − λ)²/4λ, for the mean relaxation energy λ, where the two are within twofold. A capture is inverted if it releases more than the final charge's relaxation energy. Light's energies are vertical ones, between the level and that band's edge. They're given where they lie in the gap and both charges keep the carrier on the defect, and don't show that it glows. A width is at half height, for a Gaussian. It takes one vibration along the line for all those in the cell, and so is narrower than they would give wherever soft and stiff ones both take part. A cross-section is for direct capture by many phonons alone, into one final structure, and is the coefficient over √(3kT/m), with the density-of-states mass. It leaves out capture through excited or hydrogen-like states, other vibrations, Auger capture and light, so a real one can be far larger. The carrier is taken to be in its band, though many oxides trap holes by themselves. A host's atom between the sites, with an empty site beside it, has sometimes just swung aside by about 1 Å, with its bonds whole. A small v is a vacancy.", "notes_with_values_in_HSE06_unless_they_name_another_method": ["Some of these results are doubtful; see the notes after them."], "band_gap_eV": {"HSE06": 1.51, "DD-r²SCAN": 1.8, "HISS": 1.85, "r²SCAN": 1.17}, "level_above_valence_band_eV": {"HSE06": 0.11, "DD-r²SCAN": 0.16, "HISS": 0.0, "r²SCAN": -0.01}, "distance_between_the_minima_u½Å": {"HSE06": 3.04, "DD-r²SCAN": 2.98, "HISS": 3.24, "r²SCAN": 2.72}, "longest_move_of_an_atom_Å": {"HSE06": 0.08, "DD-r²SCAN": 0.08, "HISS": 0.09, "r²SCAN": 0.07}, "part_of_each_relaxation_energy_from_ions_beyond_the_cell_eV": 0.04, "states": [{"charge": 2, "net_spin_μB": 1, "structure_in_HSE06": "One Nb lies on a 4-fold site of Cd, with 4 Te at 2.69 Å.", "relaxation_energy_eV": {"HSE06": 0.26, "DD-r²SCAN": 0.26, "HISS": 0.3, "r²SCAN": 0.21}, "phonon_energy_meV": {"HSE06": 14, "DD-r²SCAN": 14, "HISS": 14, "r²SCAN": 14}, "Huang_Rhys_factor": {"HSE06": 18.0, "DD-r²SCAN": 18.0, "HISS": 20.0, "r²SCAN": 14.0}}, {"charge": 1, "net_spin_μB": 2, "structure_in_HSE06": "One Nb lies on a 4-fold site of Cd, with 4 Te at 2.76 Å.", "relaxation_energy_eV": {"HSE06": 0.28, "DD-r²SCAN": 0.27, "HISS": 0.32, "r²SCAN": 0.22}, "phonon_energy_meV": {"HSE06": 15, "DD-r²SCAN": 15, "HISS": 15, "r²SCAN": 15}, "Huang_Rhys_factor": {"HSE06": 18.0, "DD-r²SCAN": 17.0, "HISS": 21.0, "r²SCAN": 15.0}}], "electron_capture": {"reaction": "Nb_Cd(+2) + e⁻ → Nb_Cd(+1)", "centre": "attractive", "energy_released_eV": {"HSE06": 1.41, "DD-r²SCAN": 1.64, "HISS": 1.85, "r²SCAN": 1.18}, "barrier_on_the_curves_eV": {"HSE06": 1.15, "DD-r²SCAN": 1.68, "HISS": 1.83, "r²SCAN": 0.94}, "Marcus's_barrier_eV": {"HSE06": 1.21, "DD-r²SCAN": 1.78, "HISS": 1.87, "r²SCAN": 1.08}, "emitted_light_eV": {"HSE06": 1.13, "DD-r²SCAN": 1.37, "HISS": 1.52, "r²SCAN": 0.95}, "its_width_at_0_K_eV": {"HSE06": 0.15, "DD-r²SCAN": 0.15, "HISS": 0.17, "r²SCAN": 0.14}, "doubts_on_the_cross_section": "In HSE06 the capture releases over three times its relaxation energy, where one vibration gives far too little, and other routes usually take over. An attractive centre often captures much faster through its hydrogen-like states.", "direct_multiphonon_cross_section_at_300_K_cm²": {"HSE06": "under 1e-24", "DD-r²SCAN": "under 1e-24", "HISS": "under 1e-24", "r²SCAN": "under 1e-24"}, "in_HSE06": {"coupling_eV_per_u½Å": 0.0027, "coupling_taken_at": "Nb_Cd(+1)", "Sommerfeld_factor_at_300_K": 9.5}}, "hole_capture": {"reaction": "Nb_Cd(+1) + h⁺ → Nb_Cd(+2)", "centre": "repulsive", "energy_released_eV": {"HSE06": 0.11, "DD-r²SCAN": 0.16, "HISS": 0.0, "r²SCAN": -0.01}, "barrier_on_the_curves_eV": {"HSE06": 0.02, "DD-r²SCAN": 0.01, "HISS": 0.08, "r²SCAN": 0.06}, "Marcus's_barrier_eV": {"HSE06": 0.02, "DD-r²SCAN": 0.01, "HISS": 0.08, "r²SCAN": 0.06}, "absorbed_light_that_frees_the_carrier_eV": {"HSE06": 0.38, "DD-r²SCAN": 0.43, "HISS": 0.33, "r²SCAN": 0.22}, "doubts_on_the_cross_section": "The coupling along the line is very weak, as it is where symmetry forbids it, so other vibrations, or a band just past the edge, may carry the capture. With the coupling at Nb_Cd(+1) instead, HSE06 gives 1.6e-19 cm².", "direct_multiphonon_cross_section_at_300_K_cm²": {"HSE06": 1.6e-22, "DD-r²SCAN": 3.5e-22, "HISS": 1.1e-23, "r²SCAN": 2.2e-23}, "its_range_among_the_hybrids_in_decades": 1.5, "in_HSE06": {"coupling_eV_per_u½Å": 0.0, "coupling_taken_at": "Nb_Cd(+2)", "Sommerfeld_factor_at_300_K": 0.038, "coefficient_at_300_K_cm³_per_s": 2.2e-15, "cross_section_cm²": {"150 K": 4.2e-23, "450 K": 2.6e-22}, "its_activation_energy_near_300_K_eV": 0.04}}, "agreement_between_methods": {"the_level_lies": {"in the gap's lower half": "HSE06, DD-r²SCAN and HISS", "outside the gap": "r²SCAN"}, "the_lower_barrier_on_the_curves_is": {"the hole's": "HSE06, DD-r²SCAN, HISS and r²SCAN"}, "the_electron's_capture_is": {"inverted": "HSE06, DD-r²SCAN, HISS and r²SCAN"}, "the_hole's_capture_is": {"not inverted": "HSE06, DD-r²SCAN, HISS and r²SCAN"}, "range_of_λ_among_the_hybrids_as_percent_of_its_mean": 17}, "atoms_in_HSE06": {"orbital_that_takes_the_carrier": "By Löwdin's projections at x = 0.5 and one k-point, which can make like atoms differ, it has 66% on Nb1 (mostly d), and 2% on the half of the atoms that is furthest from the defect.", "bonds_and_near_distances_that_change_most_Å_from_+2_to_+1": ["Cd4–Te1 3.035 → 2.908", "Cd3–Te2 3.033 → 2.910", "Cd1–Te3 3.030 → 2.908", "Cd2–Te4 3.031 → 2.909", "Te1–Nb1 2.689 → 2.758", "Te3–Nb1 2.690 → 2.758"], "columns": "atom | place at x = 0, in Å from the defect's middle | move to x = 1, in Å | moments at x = 0 and 1, in μB | Bader charges likewise", "nearest_atoms": ["Nb1 | 0.00 0.00 0.00 | 0.00 0.00 0.00 | 0.90 1.70 | 1.36 1.25", "Te1 | -1.54 1.54 -1.58 | -0.06 0.06 -0.01 | 0.01 0.03 | -0.69 -0.72", "Te2 | -1.54 -1.54 1.58 | -0.05 -0.05 0.01 | 0.01 0.03 | -0.69 -0.72", "Te3 | 1.54 -1.54 -1.59 | 0.05 -0.05 -0.01 | 0.01 0.03 | -0.69 -0.72", "Te4 | 1.54 1.54 1.58 | 0.05 0.05 0.01 | 0.01 0.03 | -0.69 -0.72", "Cd1 | 3.33 -3.33 0.07 | -0.04 0.04 -0.04 | 0.00 0.01 | 0.63 0.62", "Cd2 | 3.33 3.34 -0.08 | -0.04 -0.04 0.04 | 0.00 0.01 | 0.63 0.62", "Cd3 | -3.34 -3.33 -0.08 | 0.04 0.04 0.04 | 0.00 0.01 | 0.63 0.62", "Cd4 | -3.34 3.34 0.08 | 0.04 -0.04 -0.04 | 0.00 0.01 | 0.63 0.62"]}, "curves_in_HSE06": {"columns": "x | Q in u½Å | the cell's energy in eV above its own minimum, of Nb_Cd(+2) | of Nb_Cd(+1). Brackets mark a point that the curve leaves out, as one charge's electrons are changing their state there or before it, and a dash one that wasn't obtained.", "points": ["-3.46 | -10.55 | 2.610 | (4.158)", "-2.55 | -7.77 | 1.404 | 2.778", "-1.67 | -5.08 | 0.599 | 1.597", "-0.80 | -2.43 | 0.138 | 0.742", "0.00 | 0.00 | 0.000 | 0.236", "0.25 | 0.76 | 0.013 | 0.134", "0.50 | 1.52 | 0.054 | 0.060", "0.75 | 2.28 | 0.122 | 0.015", "1.00 | 3.04 | 0.219 | 0.000", "1.76 | 5.35 | (0.657) | 0.148", "2.51 | 7.65 | – | 0.618", "3.24 | 9.87 | – | 1.422", "3.97 | 12.07 | – | 2.629"]}, "host_crystal": {"primitive_cell_Å": ["3.2787 -3.2787 0.0000", "-3.2787 0.0000 -3.2787", "3.2787 3.2787 0.0000"], "supercell_matrix": [[-3, -6, -3], [-3, 0, 3], [-3, 0, -3]], "nearest_image_Å": 19.7, "means_over_directions_in_r²SCAN": {"optical_permittivity": 7.52, "static_permittivity": 10.7, "mean_longitudinal_optical_phonon_meV": 20}, "masses_of_one_band_and_valley_in_HSE06": {"electron": {"density_of_states": 0.097, "harmonic_mean": 0.097}, "hole": {"density_of_states": 0.79, "harmonic_mean": 0.22}}}, "notes_on_the_results": {"notes_with_values_in_HSE06_unless_they_name_another_method": ["In r²SCAN the level lies outside the gap, so one of the two charges would give up its carrier to a band."]}, "run_times": ["HSE06 relaxation and search for lower electronic states in our DFT code, 3 runs (216 atoms): 49 to 105 s each on one H100.", "HSE06 in our DFT code: both charges' relaxations, the points of both curves, and the searches for lower electronic states (216 atoms): 586 s on one H100.", "HSE06 relaxation of the perfect supercell, and band edges in the primitive cell, in our DFT code (216 atoms): 21 s on one H100.", "HSE06 electron–phonon couplings with the band edges in our DFT code (216 atoms): 518 s on one H100.", "DD-r²SCAN in our DFT code: both charges' relaxations, the points of both curves, and the searches for lower electronic states (216 atoms): 1,615 s on one H100.", "DD-r²SCAN relaxation of the perfect supercell, and band edges in the primitive cell, in our DFT code (216 atoms): 25 s on one H100.", "HISS in our DFT code: both charges' relaxations, the points of both curves, and the searches for lower electronic states (216 atoms): 760 s on one H100.", "HISS relaxation of the perfect supercell, and band edges in the primitive cell, in our DFT code (216 atoms): 27 s on one H100.", "r²SCAN in our DFT code: both charges' relaxations, the points of both curves, and the searches for lower electronic states (216 atoms): 9,247 s on 32 vCPUs (Intel Xeon 6975P-C).", "r²SCAN relaxation of the perfect supercell, and band edges in the primitive cell, in our DFT code (216 atoms): 107 s on 32 vCPUs (Intel Xeon)."]}